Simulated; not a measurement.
{"property": "capture of carriers at a defect's level", "host": "4H-SiC", "formula": "SiC", "space_group": "P6_3mc", "defect": "Ti on a site of Si next to an interstitial N", "symbol": "Ti_Si–N_i", "level": "(0/-1)", "lies_on": "the quasi-cubic site of Si", "method": "Every value is calculated by DFT, and not measured, in our plane-wave PAW DFT code. Each is under its method's name: the screened hybrid HSE06; DD-r²SCAN, which is r²SCAN with a share of 1/ε∞ = 0.151 of unscreened exact exchange; the middle-range hybrid HISS; or plain r²SCAN, whose gap is too narrow. The cell has 160 sites, on r²SCAN's lattice, with a shifted 2×2×2 k-mesh and smooth cutoffs centred on 480 eV (HSE06 and HISS) and 510 eV (DD-r²SCAN and r²SCAN). Each charge's start came from a search of many sites, shapes and spins in r²SCAN and HSE06, on an earlier build. HSE06 relaxed those starts. To find two states that a downhill path joins, one charge's structure is then given the other charge and relaxed. Each method relaxed both states at those spins, and followed each along the line through the minima, with closed shells kept unpolarised. Lower electronic states were searched for at both minima's structures, and not at the other points. The points take a looser SCF tolerance than the default, which moved a test's energy by under 0.2 meV. Where the carrier leaves its orbital on the defect, the difference of the two curves is extended as a straight line. Levels have Kumagai and Oba's correction (Phys. Rev. B 89, 195205), and count from that method's own band edges. The ions beyond the cell are added, as a second vibration that a point charge displaces, to the relaxation energies, Huang–Rhys factors, light, barriers and cross-sections. Cross-sections follow Alkauskas, Yan and Van de Walle (Phys. Rev. B 90, 075202), on each method's anharmonic curves. All take HSE06's electron–phonon coupling with the bands within 26 meV of the edge, uncorrected for the cell's charge, and a point charge's Sommerfeld factor at HSE06's harmonic mean mass. That analysis is by our own code. There is no spin–orbit coupling, dispersion term, vibrational entropy or narrowing of the gap by vibrations.", "lab_check": {"result": "This kind missed most of the marks that were set before it was compared with measurements. Only its levels passed. The figures are HSE06's, mostly for Si, Ge and GaN, and no gate oxide or silicon nitride was checked.", "levels": "Passed in HSE06 and DD-r²SCAN, and missed in the other two. 55 of 57 were found, and missed by 0.13 eV on average (10% of the gap), and by up to 0.67. DD-r²SCAN's missed by 0.13, HISS's by 0.18 and r²SCAN's by 0.28. Differences within a host missed by 0.14 eV, which is 90% of their mean size, though those over 0.2 eV had the right sign in 93% of pairs. The only three in oxides (Ga₂O₃ and ZnO) were all about 0.4 eV too shallow (34 to 71% of their depth). HSE06's gaps of GaN and AlN are 8% too narrow, and the other hybrids' 5 to 16% too wide. Oxides' gaps may be further off.", "relaxation_energies": "Missed. 20 were too large by 0.17 eV on average (53% of the measured mean), as an offset and not a factor, and the other hybrids' were larger still. In GaN about 0.07 eV of that comes from how the measured ones are defined. Changes within a host were good to 28%, and those over 0.1 eV had the right sign in 96% of pairs. Ten phonon energies were 37% too low, largely as they leave out the ions beyond the cell.", "light": "Missed. All 16 energies were too low, by 0.45 eV on average (17%; DD-r²SCAN's missed by 12% and HISS's by 11%) and by up to 1.3 in ZnO, though changes over 0.2 eV within a host all had the right sign. Ten widths in GaN were within 11% on average, but their order was unreliable.", "cross_sections": "Missed badly. 30 of 44 got a value. The 16 that release under three times their relaxation energy were off by a median factor of 10, and by up to 10⁵. The other 14 were off by a median factor of about 6,000, and by up to 10¹⁰ or more, nearly all too low, as were all 7 at attractive centres.", "barriers": "Missed. The cross-sections' own had a value for only 11, which missed by 0.02 eV on average, or as much as their size. Of the 16 classical barriers on the curves, 8 were under 0.1 eV, and the rest were 0.12 to 2.3 eV. So a high barrier or a small cross-section here doesn't show that the real capture is slow."}, "known_error": "A random sample, of 69 levels of 25 defects, was repeated in HSE06 in a cell about twice as large, at one k-point. In gaps over 2 eV the levels moved by 0.3% of the gap on average, the relaxation energies by 1.5% of their mean and the barriers by 5% of theirs. In narrower gaps those were 1.3%, 7% and 27%, the last mostly in a few cases. Cross-sections typically moved under twofold, but at worst by over 10⁵ (in Ge). By the later, fuller set of those repeats, about one in nine distances between the minima, and one in seven Huang–Rhys factors, moved by 10% or more. Searching 26 crossings in all coordinates changed their barriers by about 20% of their mean, and lowered 5 by over 0.1 eV. In a small cell, VASP's HSE06 repeated 172 sums of the two relaxation energies to 0.3% of their mean in the wider gaps, and to 0.5% in the narrower. In one more it ended in another electronic state, and was 55% higher. A barrier that rests on an extended curve is rough. Searching 61 defects again, with three times the random moves, found a lower state at 7 of their 183 stable charges (4%).", "definitions": "Q is the mass-weighted distance along the straight line from the higher charge's minimum (x = 0) to the lower's (x = 1). A charge's relaxation energy is its energy at the other's structure above its own minimum. Its phonon energy is from the cell's curvature along Q about that minimum, and its Huang–Rhys factor counts the phonons in its relaxation. A barrier on the curves is the least classical energy at which the two states meet, with the carrier at its band's edge. Tunnelling or a crossing off the line can make a real activation energy far lower, and a repulsive centre's field adds to it. Marcus's is (released − λ)²/4λ, for the mean relaxation energy λ, where the two are within twofold. A capture is inverted if it releases more than the final charge's relaxation energy. Light's energies are vertical ones, between the level and that band's edge. They're given where they lie in the gap and both charges keep the carrier on the defect, and don't show that it glows. A width is at half height, for a Gaussian. It takes one vibration along the line for all those in the cell, and so is narrower than they would give wherever soft and stiff ones both take part. A cross-section is for direct capture by many phonons alone, into one final structure, and is the coefficient over √(3kT/m), with the density-of-states mass. It leaves out capture through excited or hydrogen-like states, other vibrations, Auger capture and light, so a real one can be far larger. The carrier is taken to be in its band, though many oxides trap holes by themselves. A host's atom between the sites, with an empty site beside it, has sometimes just swung aside by about 1 Å, with its bonds whole. A small v is a vacancy.", "notes_with_values_in_HSE06_unless_they_name_another_method": ["Some of these results are doubtful; see the notes after them."], "band_gap_eV": {"HSE06": 3.14, "DD-r²SCAN": 3.5, "HISS": 3.68, "r²SCAN": 2.61}, "level_above_valence_band_eV": {"HSE06": 1.53, "DD-r²SCAN": 1.7, "HISS": 1.8, "r²SCAN": 1.2}, "distance_between_the_minima_u½Å": {"HSE06": 0.88, "DD-r²SCAN": 0.89, "HISS": 0.9, "r²SCAN": 0.85}, "longest_move_of_an_atom_Å": {"HSE06": 0.1, "DD-r²SCAN": 0.1, "HISS": 0.1, "r²SCAN": 0.09}, "part_of_each_relaxation_energy_from_ions_beyond_the_cell_eV": 0.09, "states": [{"charge": 0, "net_spin_μB": 1, "structure_in_HSE06": "One N lies 0.88 Å from a 4-fold site of C, with 1 C at 1.34 Å, 1 Si at 1.67 Å and 1 Ti at 1.92 Å. One Ti lies on a 4-fold site of Si, with 1 N at 1.92 Å and 4 C at 2.01 to 2.05 Å. Those two atoms are 1.92 Å apart. Of the host's other atoms, these have drawn apart: Si–C from 1.89 to 2.76 Å.", "relaxation_energy_eV": {"HSE06": 0.5, "DD-r²SCAN": 0.51, "HISS": 0.56, "r²SCAN": 0.44}, "phonon_energy_meV": {"HSE06": 64, "DD-r²SCAN": 65, "HISS": 67, "r²SCAN": 62}, "Huang_Rhys_factor": {"HSE06": 7.1, "DD-r²SCAN": 7.2, "HISS": 7.8, "r²SCAN": 6.4}}, {"charge": -1, "net_spin_μB": 0, "structure_in_HSE06": "One N lies 0.89 Å from a 4-fold site of C, with 1 C at 1.39 Å, 1 Si at 1.64 Å and 1 Ti at 1.81 Å. One Ti lies on a 4-fold site of Si, with 1 N at 1.81 Å and 4 C at 2.03 to 2.09 Å. Those two atoms are 1.81 Å apart. Of the host's other atoms, these have drawn apart: Si–C from 1.89 to 2.73 Å.", "relaxation_energy_eV": {"HSE06": 0.49, "DD-r²SCAN": 0.5, "HISS": 0.54, "r²SCAN": 0.44}, "phonon_energy_meV": {"HSE06": 69, "DD-r²SCAN": 69, "HISS": 71, "r²SCAN": 66}, "Huang_Rhys_factor": {"HSE06": 6.5, "DD-r²SCAN": 6.7, "HISS": 7.1, "r²SCAN": 6.0}}], "electron_capture": {"reaction": "Ti_Si–N_i(0) + e⁻ → Ti_Si–N_i(-1)", "centre": "neutral", "energy_released_eV": {"HSE06": 1.61, "DD-r²SCAN": 1.8, "HISS": 1.88, "r²SCAN": 1.41}, "Marcus's_barrier_eV": {"HSE06": 0.64, "DD-r²SCAN": 0.84, "HISS": 0.8, "r²SCAN": 0.54}, "emitted_light_eV": {"HSE06": 1.12, "DD-r²SCAN": 1.3, "HISS": 1.34, "r²SCAN": 0.97}, "its_width_at_0_K_eV": {"HSE06": 0.44, "DD-r²SCAN": 0.44, "HISS": 0.47, "r²SCAN": 0.42}, "absorbed_light_that_frees_the_carrier_eV": {"HSE06": 2.11, "DD-r²SCAN": 2.31, "HISS": 2.44, "r²SCAN": 1.85}, "doubts_on_the_cross_section": "In HSE06 the capture releases over three times its relaxation energy, where one vibration gives far too little, and other routes usually take over.", "direct_multiphonon_cross_section_at_300_K_cm²": {"HSE06": 5.9e-20, "DD-r²SCAN": 4e-21, "HISS": 4.8e-21, "r²SCAN": 3.4e-19}, "its_range_among_the_hybrids_in_decades": 1.2, "in_HSE06": {"coupling_eV_per_u½Å": 0.028, "coupling_taken_at": "Ti_Si–N_i(-1)", "Sommerfeld_factor_at_300_K": 1.0, "coefficient_at_300_K_cm³_per_s": 1.2e-12, "cross_section_cm²": {"150 K": 4.8e-20, "450 K": 1.2e-19}, "its_activation_energy_near_300_K_eV": 0.03}}, "hole_capture": {"reaction": "Ti_Si–N_i(-1) + h⁺ → Ti_Si–N_i(0)", "centre": "attractive", "energy_released_eV": {"HSE06": 1.53, "DD-r²SCAN": 1.7, "HISS": 1.8, "r²SCAN": 1.2}, "barrier_rests_on_an_extended_curve_in": "HSE06 and r²SCAN", "Marcus's_barrier_eV": {"HSE06": 0.55, "DD-r²SCAN": 0.72, "HISS": 0.7, "r²SCAN": 0.32}, "emitted_light_eV": {"HSE06": 1.03, "DD-r²SCAN": 1.2, "HISS": 1.24, "r²SCAN": 0.76}, "its_width_at_0_K_eV": {"HSE06": 0.46, "DD-r²SCAN": 0.47, "HISS": 0.5, "r²SCAN": 0.43}, "absorbed_light_that_frees_the_carrier_eV": {"HSE06": 2.02, "DD-r²SCAN": 2.2, "HISS": 2.34, "r²SCAN": 1.64}, "doubts_on_the_cross_section": "In HSE06 the capture releases over three times its relaxation energy, where one vibration gives far too little, and other routes usually take over. An attractive centre often captures much faster through its hydrogen-like states.", "direct_multiphonon_cross_section_at_300_K_cm²": {"HSE06": 5.9e-18, "DD-r²SCAN": 7.3e-19, "HISS": 1.1e-18, "r²SCAN": 8.2e-17}, "its_range_among_the_hybrids_in_decades": 0.9, "in_HSE06": {"coupling_eV_per_u½Å": 0.017, "coupling_taken_at": "Ti_Si–N_i(0)", "Sommerfeld_factor_at_300_K": 13.0, "coefficient_at_300_K_cm³_per_s": 5.4e-11, "cross_section_cm²": {"150 K": 7.8e-18, "450 K": 7.8e-18}, "its_activation_energy_near_300_K_eV": 0.01}}, "agreement_between_methods": {"the_level_lies": {"in the gap's lower half": "HSE06, DD-r²SCAN, HISS and r²SCAN"}, "the_lower_barrier_on_the_curves_is": {"the hole's": "HSE06, DD-r²SCAN, HISS and r²SCAN"}, "the_electron's_capture_is": {"inverted": "HSE06, DD-r²SCAN, HISS and r²SCAN"}, "the_hole's_capture_is": {"inverted": "HSE06, DD-r²SCAN, HISS and r²SCAN"}, "range_of_λ_among_the_hybrids_as_percent_of_its_mean": 12}, "atoms_in_HSE06": {"orbital_that_takes_the_carrier": "By Löwdin's projections at x = 0.5 and one k-point, which can make like atoms differ, it has 43% on N1 (mostly p), 12% on C1 (mostly p), 8% on Ti1 (mostly d), 6% on Si3 (mostly p) and 6% on Si2 (mostly p), and 5% on the half of the atoms that is furthest from the defect.", "bonds_and_near_distances_that_change_most_Å_from_0_to_-1": ["N1–Ti1 1.924 → 1.814", "C5–Ti1 2.925 → 3.031", "Si2–C1 1.854 → 1.798", "Si3–C1 1.854 → 1.798", "C1–N1 1.336 → 1.387", "C4–Ti1 2.049 → 2.093"], "columns": "atom | place at x = 0, in Å from the defect's middle | move to x = 1, in Å | moments at x = 0 and 1, in μB | Bader charges likewise", "nearest_atoms": ["Ti1 | -0.35 -0.20 -0.87 | 0.03 0.02 0.09 | 0.01 0.00 | 1.87 1.86", "N1 | 0.35 0.20 0.87 | 0.00 0.00 -0.02 | 0.43 0.00 | -1.57 -1.73", "C1 | -0.79 -0.46 1.11 | -0.02 -0.01 0.09 | 0.15 0.00 | -1.12 -1.42", "Si1 | 1.51 0.87 1.88 | -0.02 -0.01 -0.04 | 0.03 0.00 | 2.94 2.96", "C2 | -0.36 1.74 -1.38 | 0.00 0.01 -0.02 | 0.01 0.00 | -2.66 -2.69", "C3 | 1.33 -1.18 -1.38 | 0.01 0.00 -0.02 | 0.01 0.00 | -2.65 -2.69", "C4 | -2.07 -1.19 -1.39 | 0.01 0.01 0.01 | 0.00 0.00 | -2.70 -2.73", "Si2 | -2.06 0.67 1.84 | 0.00 -0.02 -0.01 | 0.07 0.00 | 2.86 2.87", "Si3 | -0.45 -2.12 1.84 | -0.01 0.01 -0.01 | 0.07 0.00 | 2.86 2.87", "C5 | -0.36 -0.21 -3.80 | 0.00 0.00 -0.02 | 0.00 0.00 | -2.84 -2.84"]}, "curves_in_HSE06": {"columns": "x | Q in u½Å | the cell's energy in eV above its own minimum, of Ti_Si–N_i(0) | of Ti_Si–N_i(-1). Brackets mark a point that the curve leaves out, as one charge's electrons are changing their state there or before it, and a dash one that wasn't obtained.", "points": ["-2.87 | -2.53 | 2.566 | 4.481", "-2.04 | -1.79 | 1.375 | 3.010", "-1.29 | -1.13 | 0.581 | 1.843", "-0.60 | -0.52 | 0.131 | 0.960", "0.00 | 0.00 | 0.000 | 0.397", "0.25 | 0.22 | 0.024 | 0.229", "0.50 | 0.44 | 0.099 | 0.104", "0.75 | 0.66 | 0.226 | 0.027", "1.00 | 0.88 | 0.408 | 0.000", "1.58 | 1.39 | 1.047 | 0.152", "2.14 | 1.88 | (1.775) | 0.618", "2.68 | 2.36 | – | 1.418", "3.23 | 2.84 | – | 2.620"]}, "host_crystal": {"primitive_cell_Å": ["3.0779 0.0000 0.0000", "-1.5390 2.6655 0.0000", "0.0000 0.0000 10.0772"], "supercell_matrix": [[0, 4, 0], [2, -1, -1], [-5, -2, 0]], "nearest_image_Å": 12.3, "means_over_directions_in_r²SCAN": {"optical_permittivity": 6.64, "static_permittivity": 10.0, "mean_longitudinal_optical_phonon_meV": 121}, "masses_of_one_band_and_valley_in_HSE06": {"electron": {"density_of_states": 0.35, "harmonic_mean": 0.34}, "hole": {"density_of_states": 1.6, "harmonic_mean": 0.68}}}, "notes_on_the_results": {"notes_with_values_in_HSE06_unless_they_name_another_method": ["This Ti_Si–N_i(-1) lies 0.11 eV above the lowest that was found at that charge, and so is metastable. The level between the two charges' lowest states is at 1.42 eV from the valence band's edge."]}, "run_times": ["HSE06 relaxation and search for lower electronic states in our DFT code, 4 runs (161 atoms): 29 to 45 s each on one H100.", "HSE06 in our DFT code: both charges' relaxations, the points of both curves, and the searches for lower electronic states (161 atoms): 220 s on one H100.", "HSE06 relaxation of the perfect supercell, and band edges in the primitive cell, in our DFT code (160 atoms): 14 s on one H200.", "HSE06 electron–phonon couplings with the band edges in our DFT code (161 atoms): 150 s on one H100.", "DD-r²SCAN in our DFT code: both charges' relaxations, the points of both curves, and the searches for lower electronic states (161 atoms): 274 s on one H100.", "DD-r²SCAN relaxation of the perfect supercell, and band edges in the primitive cell, in our DFT code (160 atoms): 15 s on one H200.", "HISS in our DFT code: both charges' relaxations, the points of both curves, and the searches for lower electronic states (161 atoms): 254 s on one H100.", "HISS relaxation of the perfect supercell, and band edges in the primitive cell, in our DFT code (160 atoms): 38 s on one H200.", "r²SCAN in our DFT code: both charges' relaxations, the points of both curves, and the searches for lower electronic states (161 atoms): 1,053 s on 32 vCPUs (Intel Xeon 6975P-C).", "r²SCAN relaxation of the perfect supercell, and band edges in the primitive cell, in our DFT code (160 atoms): 17 s on 32 vCPUs (AMD EPYC)."]}